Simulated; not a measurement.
{"material": "amorphous Hf₅₁Nb₃₁Y₁₈ oxide", "family": "amorphous high-κ oxides", "design": {"base": "Hf", "second": "Nb", "second_percent": 31, "third": "Y", "third_percent": 18, "fourth": null, "fourth_percent": 0, "nitrogen": 0}, "nominal_atomic_percent": {"Hf": 16.64, "Nb": 10.11, "O": 67.37, "Y": 5.87}, "method": "One cell of this glass, which learned potentials quenched from the melt and DFT then relaxed. One cell's values scatter about the glass's. Springs kept the hot anions from pairing. So fast a quench leaves more disorder than a real glass has, and the composition may really crystallise or unmix. VASP then calculated the cells in r²SCAN+rVV10 at one k-point, without spin. A cell counts as relaxed if no force is over 0.15 eV/Å. A learned potential proposes how the ions follow a strain or a field, and directions in which it slides are pinned. That can leave one cell's modulus a fifth too high. The moduli are Voigt's averages, an upper bound. Neighbours are counted within 1.32 times the cation's usual distance to its three nearest anions, and their means are over the cations. The mean bond length averages each kind of bond's median. The formation energy is from the elements' crystals and molecules, whose runs had their own cutoff and k-meshes, with no correction. The electrons' responses are plain r²SCAN's. The spectrum is of independent electrons on a finer mesh, with the empty bands raised by HSE06's shift. Tauc's line is fitted where α is 30,000 to 200,000 per cm, and no gap is given where it ends well below the cells' lowest transitions. The index is at 633 nm, from ε∞ in a finite field, with that spectrum's dispersion.", "check_against_measurements": {"summary": "Against measurements on dense films and bulk glasses of oxides and oxynitrides, this method's mean error, and its root-mean-square error in a change, were: density 1% low and 5% (45 cases); Young's modulus 18% low and 21% (29 cases); index 1% high and 3% (34 cases); dielectric constant κ 3% low and 37% (76 cases); Tauc gap 13% low and 23% (31 cases, and 1 with no value). Over amorphous materials of all sorts, they were 1% high and 2% for 50 bond lengths, and 1% high and 13% for 53 coordination numbers. No formation energy or thermal conductivity was compared.", "properties": {"density": {"bar": "met", "least_change_taken_as_resolved": "12%"}, "Young's modulus": {"bar": "missed, with an error in a change of 21% (23% among films), against a bar of 11% and 64% for predicting no change", "least_change_taken_as_resolved": "26%"}, "refractive index": {"bar": "missed, with an error in a change of 4.1% among films, against a bar of 3.5% and 19% for predicting no change", "least_change_taken_as_resolved": "7%"}, "dielectric constant κ": {"bar": "missed, with an error in a change of 37% (45% among films), against a bar of 15% and 90% for predicting no change", "least_change_taken_as_resolved": "57%"}, "Tauc gap": {"bar": "missed, with an error in a change of 23%, against a bar of 9% and 39% for predicting no change", "least_change_taken_as_resolved": "26%"}, "mean bond length": {"bar": "missed, with an error in a change of 2.7% among films, against a bar of 2% and 22% for predicting no change", "least_change_taken_as_resolved": "4%"}, "mean coordination number": {"bar": "missed, with an error in a change of 13% (15% among films), against a bar of 10% and 69% for predicting no change", "least_change_taken_as_resolved": "17%"}}}, "atoms_in_the_cell": {"Hf": 17, "Nb": 10, "O": 68, "Y": 6}, "density_g_per_cm3": 7.099, "youngs_modulus_gpa": 124.388, "mean_coordination": 6.273, "mean_bond_length_angstrom": 2.113, "formation_energy_ev_per_atom": -3.481, "static_dielectric_constant": 17.162, "refractive_index": 2.112, "tauc_gap_ev": 4.445, "bulk_modulus_gpa": 109.008, "shear_modulus_gpa": 47.483, "electronic_dielectric_constant": 4.298, "hse06_gap_between_levels_at_gamma_ev": 4.365, "failures": [], "structure_from_the_learned_potential": {"cubic_cell_side_angstrom": 10.95, "positions_angstrom": {"Hf": [[6.834, 6.554, 1.101], [0.973, 2.556, 2.439], [2.316, 2.724, 7.902], [8.778, 4.844, 2.877], [10.938, 10.285, 4.122], [3.465, 4.612, 2.974], [9.662, 10.524, 1.0], [1.636, 4.96, 10.424], [7.155, 3.473, 10.642], [3.592, 7.217, 0.854], [7.523, 9.992, 3.767], [0.223, 3.954, 5.268], [0.608, 5.986, 7.627], [2.079, 7.522, 5.072], [3.562, 2.01, 0.179], [9.744, 7.858, 9.554], [5.8, 9.76, 0.936]], "Nb": [[10.714, 10.748, 7.848], [7.552, 10.899, 9.226], [4.471, 10.748, 8.36], [4.873, 4.599, 8.863], [10.662, 2.272, 10.657], [3.424, 8.047, 8.378], [8.447, 2.15, 4.565], [10.922, 7.905, 2.119], [3.985, 10.126, 5.286], [8.685, 6.85, 5.942]], "O": [[0.133, 9.22, 8.805], [4.825, 3.564, 4.07], [0.949, 5.875, 5.599], [7.908, 10.033, 0.113], [7.243, 6.332, 6.896], [7.58, 1.526, 10.19], [6.797, 1.041, 4.62], [3.576, 1.316, 9.146], [3.988, 8.105, 5.536], [1.182, 2.971, 9.635], [8.124, 7.02, 10.428], [1.725, 3.011, 6.11], [7.958, 4.758, 1.012], [5.192, 8.785, 7.995], [10.088, 1.586, 1.458], [2.053, 4.801, 8.311], [1.083, 1.037, 7.892], [3.32, 9.398, 9.646], [3.585, 3.873, 10.078], [8.974, 0.719, 7.929], [9.292, 3.286, 9.893], [10.804, 10.082, 6.123], [5.989, 5.317, 10.339], [0.297, 8.119, 4.041], [4.955, 6.108, 1.971], [7.638, 3.058, 3.091], [4.118, 8.881, 1.976], [6.277, 0.479, 7.858], [7.477, 3.137, 5.933], [0.526, 10.016, 2.068], [3.126, 9.796, 7.245], [1.964, 7.518, 7.201], [6.812, 0.071, 2.204], [8.216, 9.061, 8.649], [3.203, 2.781, 2.06], [4.243, 3.443, 7.443], [5.564, 2.766, 0.645], [0.43, 3.826, 0.841], [9.841, 7.207, 7.424], [1.625, 4.077, 3.639], [6.748, 8.398, 2.263], [4.049, 0.473, 3.872], [6.607, 3.656, 8.631], [1.695, 7.703, 1.565], [10.366, 4.444, 7.215], [9.892, 2.352, 5.842], [4.682, 6.293, 8.127], [5.715, 10.403, 9.929], [2.865, 6.819, 9.928], [10.073, 6.265, 2.13], [9.294, 5.418, 4.862], [9.141, 0.348, 4.214], [10.253, 8.616, 0.379], [10.137, 3.296, 3.537], [9.295, 9.371, 2.755], [0.139, 6.22, 9.676], [8.108, 8.333, 5.028], [4.381, 0.414, 1.078], [5.499, 7.827, 10.922], [7.243, 6.07, 3.166], [4.251, 0.711, 6.494], [1.713, 1.33, 0.783], [2.248, 9.606, 4.45], [3.232, 6.409, 3.895], [1.06, 0.986, 3.663], [2.683, 5.357, 1.152], [10.323, 0.45, 10.148], [5.717, 9.521, 4.617]], "Y": [[5.419, 2.463, 5.877], [2.639, 10.598, 2.292], [5.418, 7.383, 3.886], [5.56, 1.843, 2.697], [8.785, 3.006, 7.668], [6.616, 7.396, 8.848]]}}, "structure_relaxed_by_dft": {"cubic_cell_side_angstrom": 10.932, "positions_angstrom": {"Hf": [[6.824, 6.547, 1.102], [0.993, 2.535, 2.431], [2.322, 2.717, 7.909], [8.765, 4.828, 2.864], [0.003, 10.272, 4.137], [3.46, 4.603, 2.967], [9.602, 10.511, 1.026], [1.62, 4.947, 10.422], [7.138, 3.473, 10.618], [3.586, 7.207, 0.845], [7.51, 9.97, 3.779], [0.236, 3.936, 5.249], [0.622, 5.957, 7.616], [2.056, 7.504, 5.064], [3.575, 1.989, 0.183], [9.74, 7.835, 9.54], [5.809, 9.746, 0.924]], "Nb": [[10.701, 10.723, 7.862], [7.546, 10.884, 9.201], [4.474, 10.734, 8.322], [4.813, 4.63, 8.877], [10.641, 2.252, 10.638], [3.41, 8.042, 8.35], [8.453, 2.142, 4.549], [10.893, 7.903, 2.108], [3.957, 10.117, 5.26], [8.691, 6.839, 5.919]], "O": [[0.158, 9.196, 8.817], [4.825, 3.558, 4.063], [0.949, 5.858, 5.591], [7.873, 9.986, 0.088], [7.241, 6.337, 6.873], [7.571, 1.519, 10.187], [6.788, 1.035, 4.618], [3.569, 1.303, 9.137], [3.956, 8.106, 5.54], [1.146, 2.985, 9.601], [8.103, 7.001, 10.393], [1.731, 2.998, 6.117], [7.945, 4.765, 1.0], [5.183, 8.811, 7.949], [10.071, 1.579, 1.459], [2.094, 4.798, 8.307], [1.089, 1.027, 7.915], [3.312, 9.359, 9.643], [3.554, 3.85, 10.097], [8.967, 0.733, 7.911], [9.265, 3.279, 9.887], [10.8, 10.06, 6.134], [5.944, 5.308, 10.338], [0.28, 8.1, 4.037], [4.945, 6.089, 1.959], [7.634, 3.046, 3.067], [4.147, 8.842, 1.999], [6.272, 0.521, 7.828], [7.479, 3.139, 5.908], [0.487, 10.024, 2.068], [3.092, 9.801, 7.233], [1.94, 7.516, 7.19], [6.846, 0.074, 2.188], [8.225, 9.058, 8.617], [3.191, 2.78, 2.044], [4.253, 3.433, 7.467], [5.553, 2.754, 0.645], [0.421, 3.803, 0.845], [9.837, 7.187, 7.412], [1.63, 4.06, 3.64], [6.751, 8.383, 2.254], [4.021, 0.452, 3.833], [6.578, 3.672, 8.632], [1.713, 7.773, 1.556], [10.361, 4.42, 7.214], [9.889, 2.335, 5.826], [4.673, 6.329, 8.113], [5.702, 10.396, 9.896], [2.864, 6.778, 9.908], [10.082, 6.243, 2.112], [9.288, 5.385, 4.846], [9.132, 0.339, 4.203], [10.207, 8.609, 0.388], [10.127, 3.273, 3.523], [9.27, 9.327, 2.752], [0.142, 6.209, 9.658], [8.121, 8.339, 5.028], [4.389, 0.391, 1.079], [5.494, 7.819, 10.889], [7.245, 6.068, 3.162], [4.25, 0.712, 6.465], [1.709, 1.315, 0.762], [2.222, 9.587, 4.438], [3.219, 6.397, 3.891], [1.073, 0.98, 3.663], [2.646, 5.373, 1.171], [10.259, 0.422, 10.137], [5.696, 9.506, 4.601]], "Y": [[5.431, 2.48, 5.89], [2.625, 10.515, 2.248], [5.374, 7.382, 3.851], [5.552, 1.829, 2.702], [8.765, 3.01, 7.655], [6.612, 7.41, 8.817]]}}, "run_times": ["melt and quench on the learned potential PET-MAD-S 1.6 (with VASP's single points, to correct its pressure), 6 runs (98 to 102 atoms): 7,016 to 7,883 s each on 4 vCPUs (AMD EPYC, Intel Xeon).", "r²SCAN+rVV10 relaxation in VASP, 6 runs (98 to 102 atoms): 342 to 1,866 s each on 16 vCPUs (AMD EPYC, Intel Xeon).", "r²SCAN response to a field in VASP, 4 runs (98 to 101 atoms): 1,507 to 2,991 s each on 16 vCPUs (AMD EPYC, Intel Xeon).", "r²SCAN+rVV10 force constants in VASP, 4 runs (98 to 101 atoms): 519 to 1,521 s each on 16 vCPUs (AMD EPYC, Intel Xeon).", "r²SCAN+rVV10 elastic constants in VASP, 6 runs (98 to 102 atoms): 825 to 1,731 s each on 16 vCPUs (AMD EPYC, Intel Xeon).", "HSE06 levels in VASP, 4 runs (98 to 101 atoms): 334 to 445 s each on 16 vCPUs (AMD EPYC).", "r²SCAN optical spectrum in VASP, 4 runs (98 to 101 atoms): 657 to 1,102 s each on 16 vCPUs (AMD EPYC, Intel Xeon)."]}